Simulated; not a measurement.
{"formula": "MgPd3", "space_group": "Pmmn", "property": "plasma frequency and Fermi velocity", "method": {"name": "r²SCAN", "program": "The DFT code and BoltzTraP2 26.3.1", "known_error": "In our tests on 28 metals, its plasma frequencies missed the measured ones by 13% in the median and were mostly too high, most of all in the magnets Fe and FeSn, at 1.7 and 2.6 times the measured."}, "notes": ["BoltzTraP2 interpolated the bands from 1881 irreducible k-points. The sums over the Fermi surface are at 300 K, without spin–orbit coupling. The plasma frequency is Drude's, unscreened. All electrons are taken to have one mean free path λ, which isn't calculated. Correlations that make electrons heavier are left out."], "caution": "The crystal's structure or ground state is in some doubt; see the notes after the results.", "values": {"plasma_frequency_eV": 3.33, "rms_fermi_velocity_1e5_m_per_s": 3.2, "resistivity_times_mean_free_path_1e-16_ohm_m2": 17.8, "lowest_plasma_frequency_eV": 2.49, "highest_plasma_frequency_eV": 3.76, "resistivity_times_mean_free_path_along_best_axis_1e-16_ohm_m2": 13.9, "resistivity_times_mean_free_path_along_worst_axis_1e-16_ohm_m2": 28.9}, "structure": {"origin_choice": 2, "cell": {"a": 4.535, "b": 5.65, "c": 4.768}, "sites": [["Mg", "2a", 0.25, 0.25, 0.169], ["Pd", "2b", 0.25, 0.75, 0.1757], ["Pd", "4e", 0.25, 0.0012, 0.6725]], "relaxed_in": "r²SCAN", "starting_structure": "a calculated one from the Open Quantum Materials Database"}, "ground_state": {"method": "r²SCAN", "program": "dft", "energy_above_hull_meV_per_atom": 14, "magnetic_order": "none"}, "notes_on_the_results": {"notes": ["The plasma frequency is 3.76 eV along b, 3.60 along a and 2.49 along c, with a root mean square of 3.33. On their own k-mesh, these sums have 0.63 states per eV and atom at the Fermi level.", "The resistivity times λ is 13.9 × 10⁻¹⁶ Ω m² along b, 16.2 along a and 28.9 along c, with a harmonic mean of 17.8.", "The remaining notes are on the crystal's structure and ground state.", "The crystal lies 14 meV per atom above another structure of this formula, one from the Materials Project in space group I4/mmm."]}, "run_times": {"this_property": ["r²SCAN single point with band energies (8 atoms, 360 k-points, bands at 112 k-points): 21 s on 4 vCPUs (Intel Xeon).", "r²SCAN single point with band energies, 7 runs (8 atoms, 360 k-points): from 9 s (bands at 720 k-points) to 29 s (bands at 940 k-points) on 16 vCPUs, summing to 2.0 min.", "BoltzTraP2, band interpolation and Boltzmann transport, 4 runs (8 atoms): from 9 s (6 bands, 112 irreducible k-points) to 30 s (8 bands, 1,881 irreducible k-points) on 4 vCPUs (AMD EPYC), summing to 62 s.", "Together these used 37 vCPU-minutes."]}}